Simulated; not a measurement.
{"formula": "La4Mg3Fe2", "space_group": "P2/m", "property": "magnetic ground state among collinear orders", "method": {"name": "r²SCAN", "program": "dft", "known_error": "On metals of V to Ni other than oxides and halides in our tests, it told rightly whether a magnet has a net moment or is an antiferromagnet in 82 of 96, made strong magnets' net moments 14% too large on average, and gave moments to 13 of 22 that have no magnetic order. Its competing phases and elements may have used any of our builds. Put on one zero, their energies agreed within 0.13 meV per atom in nine of ten, but about one magnetic run in fifty ended in another state."}, "notes": ["The moments are spins alone, and a site's is that within a sphere whose radius is about 0.4 of its atom's shortest bond.", "A label such as La1 counts that element's sites, in the structure's order.", "r²SCAN puts the magnetic metals Cr, Fe and Co too low in energy beside many of their compounds, so one that has been made can seem unstable, most of all where that element is among its competing phases.", "Plain r²SCAN's moments in the antiferromagnetic metals that we tested were about right where the measured ones are large, but 1 to 2 μB too high where those are about 2 μB or less. Plain r²SCAN also gives moments, small or large, to many metals that have no magnetic order."], "caution": "Some of these results are doubtful; see the notes after them.", "structure": {"cell": {"a": 7.837, "b": 3.991, "c": 8.554, "beta": 109.89}, "sites": [["La", "2m", 0.0919, 0, 0.7206], ["La", "2m", 0.3896, 0, 0.1897], ["Mg", "1b", 0, 0.5, 0], ["Mg", "2n", 0.295, 0.5, 0.506], ["Fe", "2n", 0.3609, 0.5, 0.9042]], "relaxed_in": "r²SCAN", "starting_structure": "a calculated one from the Open Quantum Materials Database"}, "values": {"magnetic_order": "antiferromagnetic", "kind_of_order_is_decided_in_this_method": true, "net_moment_μB_per_formula_unit": 0.0, "site_moments_μB": {"La1": [0.11, -0.11], "La2": [0.22, -0.22], "Mg1": [0.04, -0.04], "Fe": [2.36, -2.36]}, "list_of_orders": [{"order": "the ground state's order (spins opposed in none of the Fe–Fe pairs at 2.24 Å, none at 3.99 Å, none at 6.40 Å and all at 7.29 Å)", "energy_meV_per_magnetic_atom": -5.9}, {"order": "parallel spins", "energy_meV_per_magnetic_atom": 0}, {"order": "spins opposed in none of the Fe–Fe pairs at 2.24 Å, none at 3.99 Å, all at 6.40 Å and all at 7.29 Å", "energy_meV_per_magnetic_atom": 1.4}, {"order": "spins opposed in none of the Fe–Fe pairs at 2.24 Å, none at 3.99 Å, all at 6.40 Å and none at 7.29 Å", "energy_meV_per_magnetic_atom": 9.9}, {"order": "spins opposed in all of the Fe–Fe pairs at 2.24 Å, none at 3.99 Å, none at 6.40 Å and all at 7.29 Å", "energy_meV_per_magnetic_atom": 276}]}, "ground_state": {"method": "r²SCAN", "program": "dft", "energy_above_hull_meV_per_atom": 123}, "notes_on_the_results": {"notes": ["By their coarse meshes of k-points, the list's energies can be several meV off.", "Spins are parallel out to 6.40 Å, and opposed in all of the Fe–Fe pairs at 7.29 Å and in none at 7.54 Å. The spins form (001) layers 1.5 to 6.5 Å apart, two up and two down.", "This is the lowest state found from 23 collinear starts. The list's distances and energies, per Fe, are from rougher runs with fewer k-points, on the structure relaxed from parallel spins. With the full k-points, and relaxed only where that promised a gain, this state lies 5.1 meV per Fe below parallel spins. Relaxing this order promised next to no gain, so its structure is the one to which the parallel start relaxed. The list leaves out further states, from +65 up."]}}